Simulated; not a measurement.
{"formula": "C20H17NO8S2", "space_group": "P1", "property": "effective masses", "method": {"name": "r²SCAN+rVV10 without spin–orbit coupling or phonons, as the bare bands' conductivity masses, averaged over each edge's carriers at 300 K", "program": "The DFT code and BoltzTraP2 26.3.1"}, "notes": ["A carrier's mass is the harmonic mean over directions.", "The distance to the next band is the least at one k-point, among the states within 0.1 eV of the edge.", "A density-of-states mass gives the effective density of states at 300 K, and can lie under the conductivity mass where a band isn't parabolic.", "Values are capped at 50 mₑ. A heavier mass is only rough, and the interpolation's noise can make it far too light.", "Coordinates of k are in the reciprocal axes of the conventional cell.", "The remaining notes are on the crystal's structure and ground state.", "In a crystal of molecules, the gap in r²SCAN+rVV10 was typically 35 to 45% narrower than by G₀W₀ in our tests."], "caution": "The crystal's structure or ground state is in some doubt; see the notes after the results.", "structure": {"cell": {"a": 7.465, "b": 8.05, "c": 8.665, "alpha": 94.41, "beta": 102.74, "gamma": 100.13}, "sites": [["C", "1a", 0, 0, 0], ["C", "1a", 0.0137, 0.9234, 0.8553], ["C", "1a", 0.2488, 0.6433, 0.2569], ["C", "1a", 0.2927, 0.4845, 0.2279], ["C", "1a", 0.3344, 0.7794, 0.1932], ["C", "1a", 0.4226, 0.461, 0.139], ["C", "1a", 0.4603, 0.7585, 0.0987], ["C", "1a", 0.4741, 0.2855, 0.7124], ["C", "1a", 0.5057, 0.5987, 0.075], ["C", "1a", 0.5071, 0.5923, 0.6608], ["C", "1a", 0.5455, 0.9065, 0.0263], ["C", "1a", 0.5565, 0.4341, 0.6394], ["C", "1a", 0.5889, 0.7307, 0.5968], ["C", "1a", 0.6846, 0.4147, 0.5466], ["C", "1a", 0.7209, 0.7088, 0.5097], ["C", "1a", 0.7681, 0.551, 0.4823], ["C", "1a", 1.005, 0.2669, 0.8879], ["C", "1a", 1.0156, 0.1875, 0.7431], ["C", "1a", 0.9978, 0.1719, 0.0143], ["C", "1a", 1.0221, 0.016, 0.726], ["H", "1a", -0.0097, 0.9269, 0.0985], ["H", "1a", 0.1503, 0.6605, 0.3285], ["H", "1a", 0.305, 0.9045, 0.2187], ["H", "1a", 0.3872, 0.322, 0.7898], ["H", "1a", 0.3883, 0.1854, 0.6197], ["H", "1a", 0.4028, 0.6071, 0.7273], ["H", "1a", 0.4588, 0.3373, 0.1222], ["H", "1a", 0.436, -0.0377, -0.0447], ["H", "1a", 0.5854, 0.2308, 0.7823], ["H", "1a", 0.6322, 0.8682, 0.9495], ["H", "1a", 0.5501, 0.8534, 0.6124], ["H", "1a", 0.6087, 0.5831, 0.0071], ["H", "1a", 0.6318, 1.0061, 0.1193], ["H", "1a", 0.7176, 0.2908, 0.5234], ["H", "1a", 0.8693, 0.5354, 0.4129], ["H", "1a", 1.0009, 0.401, 0.9022], ["H", "1a", 1.0218, 0.2577, 0.6422], ["O", "1a", 0.0346, 0.9398, 0.5818], ["O", "1a", 0.106, 0.3646, 0.4315], ["O", "1a", 0.123, 0.6901, 0.7704], ["O", "1a", 0.2772, 0.1759, 0.3039], ["O", "1a", 0.7392, 1.0191, 0.4377], ["O", "1a", 0.9084, 0.8306, 0.3073], ["O", "1a", 0.9229, 0.6554, 0.9185], ["O", "1a", 0.9817, 0.2502, 0.1579], ["N", "1a", 0.0196, 0.7428, 0.8457], ["S", "1a", 0.1745, 0.3106, 0.2983], ["S", "1a", 0.8397, 0.883, 0.4407]], "relaxed_in": "r²SCAN+rVV10", "starting_structure": "a measured one from the Crystallography Open Database"}, "values": {"electron_mass_mₑ": 27, "electron_masses_by_direction_mₑ": {"at 2° from b": 9.5, "at 18° from [101]": "over 50", "at 7° from [10−1]": "over 50"}, "electron_density_of_states_mass_mₑ": 15, "effective_density_of_conduction_states_at_300_K_per_cm3": 1.5e+21, "conduction_bottom_at": "zone-boundary point k = (−0.5, 0.5, 0.5)", "distance_to_the_next_conduction_band_eV": 1.26, "hole_mass_mₑ": 6.7, "hole_masses_by_direction_mₑ": {"at 3° from the normal to the ab plane": 2.9, "at 8° from [110]": 12, "at 3° from [1−10]": 46}, "hole_density_of_states_mass_mₑ": 7.6, "effective_density_of_valence_states_at_300_K_per_cm3": 5.3e+20, "valence_top_at": "zone-boundary point k = (0.5, 0, −0.5)", "distance_to_the_next_valence_band_eV": 0.03}, "ground_state": {"method": "r²SCAN+rVV10", "program": "dft", "energy_above_hull_meV_per_atom": 325, "magnetic_order": "none"}, "notes_on_the_results": {"notes": ["Electrons, whose edge lies at the zone-boundary point k = (−0.5, 0.5, 0.5): 9.47 mₑ at 2° from b, 240 at 18° from [101] and 630 at 7° from [10−1], with a harmonic mean of 26.9. Their density-of-states mass, with all bands and valleys, is 15.1 mₑ. At the edge's own wavevector, the next band lies 1.35 eV higher. Among the states within 0.1 eV of the edge, that vertical distance falls to about 1.26 eV.", "The remaining notes are on the crystal's structure and ground state.", "The crystal's relaxation moved far from the starting structure.", "Its volume ends 8% smaller than in the measured structure from which it began. The calculation leaves out thermal and zero-point expansion."], "on_the_method": {"known_error": "We have no test on crystals of molecules or on bands as narrow as its electrons' and holes', whose masses depend strongly on the functional, and whose real carriers often hop as small polarons."}}, "run_times": {"this_property": ["r²SCAN+rVV10 single point with band energies, 4 runs (48 atoms, 3×3×3 k-mesh): from 44 s (bands at 61 k-points) to 1.7 min (bands at 320 k-points) on 16 vCPUs (Intel Xeon), summing to 5.3 min.", "BoltzTraP2, band interpolation and Boltzmann transport (48 atoms, 5 bands, 319 irreducible k-points): 2 s on 4 vCPUs (AMD EPYC).", "Together these used 85 vCPU-minutes."]}}